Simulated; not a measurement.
{"formula": "NbO", "space_group": "Pm-3m", "property": "dilute substitutional solute", "of": {"solute": "Cu"}, "method": {"name": "r²SCAN supercell, relaxed in a fixed cell and corrected for its strain", "program": "dft", "known_error": "In pure non-magnetic metals, plain r²SCAN missed 22 measured heats of solution by 0.13 eV on average and up to 0.5, 32 changes of volume by 0.6 Å³ and up to 3.8, with transition metals' the worst, and 18 bindings with a vacancy by 0.07 eV and up to 0.2, and all three heats at saturation were 0.3 to 0.7 eV too high; no compound was checked."}, "notes": ["One atom of Cu took the place of one of Nb or O in a supercell of 54 atoms that repeats every 9.4 Å, and the atoms were relaxed in the fixed cell. Each of two unlike sites was calculated."], "structure": {"cell": {"a": 4.217}, "sites": [["Nb", "3c", 0, 0.5, 0.5], ["O", "3d", 0.5, 0, 0]], "relaxed_in": "r²SCAN", "starting_structure": "a measured one from the Crystallography Open Database"}, "values": {"replaces": "Nb", "heat_of_solution_from_its_element_eV": 1.99, "chemical_potential_of_the_replaced_atom_for_that_heat_from_its_element_eV": -0.38, "heat_of_solution_at_saturation_eV": 1.99, "change_of_volume_Å3_per_solute_atom": -1.8, "strongest_binding_with_a_neighbouring_vacancy_that_is_not_rare_at_that_chemical_potential_eV": 0.17, "that_vacancy_is_of": "Nb"}, "ground_state": {"method": "r²SCAN", "program": "dft", "energy_above_hull_meV_per_atom": 0, "magnetic_order": "none"}, "notes_on_the_results": {"notes": ["Its heat of solution on Nb is 1.99 eV, counted from fcc Cu (space group Fm-3m). That is for the growth of the host that favours the solute most, with a chemical potential, counted from the element at 0 K, of −0.38 eV for Nb, in equilibrium with solid Nb₂O₃ (structure by analogy). The heat would be 3.25 eV on O, in the growth that favours each. So those differences needn't be site preferences. The Cu prefers the site of Nb to that of O by 1.64 eV where the host is grown poorest in Nb, and the site of Nb to that of O by 0.88 eV where it is poorest in O. None of the compounds of Cu that were calculated would form first in that growth, so the heat at saturation is the same. The higher the heat at saturation, the less dissolves.", "With the Cu on Nb, relaxing moves the nearest atoms: 4 O by 0.09 Å outwards. The Cu stays on the site, and as nearest neighbours has 4 O at 2.20 Å. By the cell's stress and the host's bulk modulus, each atom of Cu would shrink the crystal by 1.8 Å³, or 14% of a mean atom's volume. The Cu has next to no moment.", "On O the Cu would change the volume by +3.7 Å³, ends 1.52 Å off the site, and has 5 O at 2.26 to 2.63 Å and 4 Nb at 2.58 Å.", "Its binding energy with a vacancy of Nb at 2.98 Å is 0.17 eV, so they attract. There the Cu, which is on Nb, moves 1.92 Å towards the empty site, which is 64% of the way. With other neighbours it is 0.62 eV for O at 2.11 Å. Each is counted from the solute and the vacancy in cells of their own, with every cell corrected for its strain. With the vacancy of O at 2.11 Å, the Cu has gone 35% of the way to that site, and the pair might part more easily by leaving it there. A lone vacancy takes 1.19 eV on Nb and 2.02 eV on O, in the growth for which the heat of solution is given. A kind that takes over 0.3 eV more than the cheapest is rare, and its binding doesn't count.", "No site between the atoms was calculated. Each cell was relaxed again after the Cu, or a lone vacancy's neighbour, had been pushed 0.3 Å off its place, so that no symmetry could hold it. That lowered the cell's energy by 1.76 eV for the lone Cu on O, and the results above are for that form. A lower form may still have been missed. Zero-point motion and the entropy of vibrations are left out."]}, "run_times": {"this_property": ["Choice of a supercell: 3 s on 16 vCPUs (Intel Xeon).", "r²SCAN single point, 19 runs: from 18 s (6 atoms, 1,944 k-points) to 3.4 min (54 atoms, 6×6×6 k-mesh) on 16 vCPUs (AMD EPYC), summing to 29 min.", "r²SCAN relaxation in a fixed cell, 19 runs (3×3×3 k-mesh): from 27 s (54 atoms, 5 steps) to 1.9 min (53 atoms, 13 steps) on 16 vCPUs (AMD EPYC), summing to 16 min.", "Together these used 12 vCPU-hours.", "Its runs, timed or not, include those on the perfect crystal, but not any shared ones behind its elements' energies and its competing phases."]}}